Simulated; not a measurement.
{"formula": "Pt8Ga3Ge", "space_group": "Pm", "property": "plasma frequency and Fermi velocity", "method": {"name": "r²SCAN", "program": "The DFT code and BoltzTraP2 26.3.1", "known_error": "In our tests on 28 metals, its plasma frequencies missed the measured ones by 13% in the median and were mostly too high, most of all in the magnets Fe and FeSn, at 1.7 and 2.6 times the measured."}, "notes": ["BoltzTraP2 interpolated the bands from 320 irreducible k-points. The sums over the Fermi surface are at 300 K, without spin–orbit coupling. The plasma frequency is Drude's, unscreened. All electrons are taken to have one mean free path λ, which isn't calculated. Correlations that make electrons heavier are left out."], "values": {"plasma_frequency_eV": 3.15, "rms_fermi_velocity_1e5_m_per_s": 4.24, "resistivity_times_mean_free_path_1e-16_ohm_m2": 22.6, "lowest_plasma_frequency_eV": 2.34, "highest_plasma_frequency_eV": 3.89, "resistivity_times_mean_free_path_along_best_axis_1e-16_ohm_m2": 15.8, "resistivity_times_mean_free_path_along_worst_axis_1e-16_ohm_m2": 37.4}, "structure": {"cell": {"a": 5.608, "b": 4.052, "c": 7.931, "beta": 90.56}, "sites": [["Pt", "1a", 0, 0, 0], ["Pt", "1a", 0.1042, 0, 0.3778], ["Pt", "1a", 0.4926, 0, 0.1145], ["Pt", "1a", 0.6124, 0, 0.7403], ["Pt", "1b", 0.3095, 0.5, 0.8819], ["Pt", "1b", 0.4042, 0.5, 0.5116], ["Pt", "1b", 0.7972, 0.5, 0.2365], ["Pt", "1b", 0.9056, 0.5, 0.6105], ["Ga", "1a", 0.166, 0, 0.6959], ["Ga", "1a", 0.6568, 0, 0.418], ["Ga", "1b", 0.2475, 0.5, 0.2042], ["Ge", "1b", 0.7508, 0.5, 0.9171]], "relaxed_in": "r²SCAN", "starting_structure": "a calculated one from the Materials Project"}, "ground_state": {"method": "r²SCAN", "program": "dft", "energy_above_hull_meV_per_atom": 28, "magnetic_order": "none"}, "notes_on_the_results": {"notes": ["The plasma frequency is 3.89 eV along b, 3.02 at 2° from the normal to the ab plane and 2.34 at 2° from a, with a root mean square of 3.15. On their own k-mesh, these sums have 0.32 states per eV and atom at the Fermi level.", "The resistivity times λ is 15.8 × 10⁻¹⁶ Ω m² along b, 23.1 normal to the ab plane and 37.4 along a, with a harmonic mean of 22.6."]}, "run_times": {"this_property": ["r²SCAN single point with band energies, 3 runs (12 atoms, 252 k-points): from 22 s (bands at 118 k-points) to 29 s (bands at 320 k-points) on 16 vCPUs (AMD EPYC), summing to 77 s.", "BoltzTraP2, band interpolation and Boltzmann transport, 2 runs (12 atoms, 5 bands): 5 s (320 irreducible k-points) and 6 s (118 irreducible k-points) on 4 vCPUs (AMD EPYC).", "Together these used 21 vCPU-minutes."]}}